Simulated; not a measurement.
{"formula": "La4Si2O7Se3", "space_group": "I4_1/amd", "property": "point defect", "of": {"defect": "interstitial H"}, "method": {"name": "r²SCAN supercell at one k-point, searched from several starting structures in PBEsol, corrected for its size, and set against HSE06's band edges", "program": "VASP 6.6.1, with our DFT code for the band edges and the permittivity, and pydefect 0.10.1 for the correction", "known_error": "Hydrogen's levels were 0.07 eV from measured ones on average in eight semiconductors, though in wide gaps it came out deep where a shallow state is also seen; formation energies were 0.5 eV off for Schottky and Frenkel pairs, nearly all in halides, and a like calculation of neutral oxygen vacancies was 0.8 eV off."}, "notes": ["Charges from +1 to −1 were calculated, in a supercell of 64 atoms whose images lie 11.4 Å apart. There, at one mean-value k-point, away from Γ, VASP relaxed twelve defect structures with PBEsol, and then, with r²SCAN, the best at each charge that the defect held. A relaxation stops, often at its first step in the second functional, once it is predicted to gain under 4 meV more in the first or 8 meV in the second, and that gain is counted. One that runs out of steps may have up to 50 meV left. The size correction (after Kumagai and Oba) uses a static permittivity of 17.6 to 18.1 by axis.", "Only its likeliest places were calculated, so a lower one may have been missed. Only the nearest neighbours are listed, so longer bonds may be left out. HSE06 often makes so wide a gap too narrow, by a few tenths of an eV or, in the widest, by over 2 eV, so levels may lie further from one edge or both than is given, and one just inside the true gap may be missed. The edges' error also passes into the formation energies of charged states, and of those with a shallow or localised carrier.", "The remaining notes are on the crystal's structure and ground state.", "The gap in r²SCAN is typically 20 to 30% too narrow, by our tests."], "caution": "Some of these results are doubtful; see the notes after them.", "values": {"host_band_gap_eV": 3.33, "stable_charges": [1, -1], "transition_levels": [{"charges": "+1/-1", "above_valence_band_eV": 1.96, "below_conduction_band_eV": 1.37}], "formation_energy_with_fermi_level_at_valence_band_top_eV": {"+1": -0.13, "-1": 3.79}, "formation_energy_with_fermi_level_in_mid_gap_eV": 1.53, "growth_for_these_energies": {"favours_the_defect": "most", "chemical_potentials_from_elements_at_0_K_eV": {"H": -0.71}, "in_equilibrium_with": ["H₂ gas at 1000 K and 1 bar"]}}, "structure": {"origin_choice": 2, "cell": {"a": 12.307, "c": 14.75}, "sites": [["La", "16g", 0.1719, 0.4219, 0.875], ["La", "16h", 0, 0.0094, 0.3343], ["Si", "16h", 0, 0.1266, 0.0944], ["O", "8e", 0, 0.25, 0.1376], ["O", "16h", 0, 0.0274, 0.1698], ["O", "32i", 0.1155, 0.1098, 0.0421], ["Se", "4a", 0, 0.75, 0.125], ["Se", "4b", 0, 0.25, 0.375], ["Se", "16f", 0.3529, 0, 0]], "relaxed_in": "r²SCAN", "starting_structure": "a calculated one from the Materials Project"}, "ground_state": {"method": "r²SCAN", "program": "our DFT code", "energy_above_hull_meV_per_atom": 0, "magnetic_order": "none"}, "notes_on_the_results": {"notes": ["Aligned by the mean electrostatic potential, HSE06's valence-band top lies 0.29 eV below r²SCAN's, and its conduction-band bottom 0.32 eV above r²SCAN's, whose gap is 2.73 eV with the supercell's settings. Unless it is said below, a deep level stays put while those edges move, so its depth changes by that edge's shift.", "The level (+1/−1) takes more than one electron at once (negative U), and there the charge 0 lies 1.07 eV higher with its electron self-trapped (and its self-interaction taken out).", "At a charge of +1, it has 1 Se at 1.48 Å. At a charge of −1, it has 1 Si at 2.06 Å, 5 O at 2.19 to 2.37 Å and 2 La at 2.24 Å.", "Much of the conduction-band bottom lies on La, whose 4f levels r²SCAN misplaces, so the defect's levels are less sure than usual.", "These further numbers aren't settled. The distortion that traps the electron costs 0.72 eV, so that its light would peak at 2.31 eV.", "With the Fermi level at the valence-band top, the formation energy is 2.90 eV at a charge of 0. By these runs that charge is never stable.", "H₂ is taken as no richer than at 1000 K and 1 bar, and all else is at 0 K. Steam and hydrogen's other gaseous compounds are counted only as solids at 0 K, so in a crystal that hydrogen reduces easily the true formation energy is higher. With the Fermi level less than 0.13 eV above the valence-band top its energy is below zero, so it would form until it had pushed the Fermi level back."]}, "run_times": {"this_property": ["Our DFT code, r²SCAN single point (64 atoms, 2×2×2 k-mesh): 23 s on 4 vCPUs (AMD EPYC).", "Our DFT code, HSE06 single point with band energies (64 atoms, 2×2×2 k-mesh, bands at 1 k-point): 14 min on 32 vCPUs (AMD EPYC).", "Our DFT code, r²SCAN single point with band energies (64 atoms, 16 k-points, bands at 4 k-points): 23 s on 16 vCPUs (AMD EPYC).", "Our DFT code, r²SCAN DFPT Γ-point phonons, permittivity and Born charges with their ground state (64 atoms, 16 k-points, further k-points of its own for the field's response): 5.2 min on 16 vCPUs (AMD EPYC).", "pydefect, finite-size charge corrections, 17 runs: 2 to 3 s each on 4 vCPUs (AMD EPYC), summing to 45 s.", "Its runs, timed or not, include those on the perfect crystal, and any on an element, but not those behind its hull of competing phases."]}}